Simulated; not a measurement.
{"material": "amorphous Fe₅₁Ge₄₉", "nominal_atomic_percent": {"Fe": 51.0, "Ge": 49.0}, "how_its_cells_were_made": "The learned potential PET-OMat-S 1.0 cooled 4 melts of about 100 atoms (starting temperature 1100 K) at 8.5 to 9 K/ps, with its pressure corrected to DFT's, to 45% of their starting temperature, and then to 300 K in a few ps. VASP, in r²SCAN at one k-point, with collinear spin from a ferromagnetic start, then relaxed each glass's atoms and volume at 0 K. So fast a quench leaves more disorder than a real glass has, and the composition may really crystallise or unmix.", "cell": "Number 3 of 4. One cell's values scatter about the glass's.", "atoms_in_the_cell": {"Fe": 51, "Ge": 49}, "structure": {"method": "A learned potential's quench, relaxed in r²SCAN by VASP.", "cubic_cell_side_angstrom": 11.28, "positions_angstrom": {"Fe": [[8.41, 1.14, 4.04], [7.83, 1.81, 1.38], [5.62, 6.9, 3.51], [9.53, 1.45, 8.77], [5.87, 10.92, 5.1], [0.07, 6.5, 1.37], [4.27, 5.55, 1.87], [1.7, 11.14, 3.51], [9.97, 10.33, 7.09], [4.64, 0.84, 6.91], [5.91, 4.08, 6.99], [5.93, 3.47, 9.48], [6.6, 8.26, 5.65], [6.96, 5.28, 2.16], [0.41, 9.06, 1.99], [8.76, 7.92, 4.37], [3.3, 1.18, 10.68], [10.77, 3.59, 6.57], [10.51, 9.66, 4.24], [7.56, 1.61, 10.2], [10.31, 3.17, 4.21], [3.25, 6.34, 4.02], [7.03, 8.16, 8.53], [9.87, 5.84, 5.57], [7.13, 6.2, 6.96], [4.54, 7.67, 7.95], [1.84, 3.24, 7.35], [0.52, 5.31, 7.9], [3.88, 10.41, 9.26], [2.62, 9.91, 1.21], [10.22, 2.26, 1.76], [9.54, 5.36, 3.18], [3.82, 6.17, 10.54], [4.35, 8.63, 4.85], [5.37, 4.37, 4.44], [9.46, 8.74, 9.13], [1.33, 2.32, 2.99], [7.24, 10.81, 1.18], [0.73, 0.26, 1.23], [11.2, 8.15, 6.31], [2.15, 3.95, 9.92], [2.06, 4.89, 0.91], [4.16, 1.7, 3.92], [0.23, 1.11, 7.39], [4.2, 10.51, 3.08], [4.38, 8.29, 2.02], [5.54, 3.34, 2.25], [5.51, 1.61, 0.45], [8.15, 3.78, 5.72], [5.16, 8.25, 10.23], [9.41, 5.26, 0.51]], "Ge": [[9.51, 0.35, 0.31], [10.72, 10.75, 9.42], [0.13, 2.96, 8.99], [10.39, 8.21, 11.25], [11.08, 7.25, 3.77], [7.55, 9.21, 10.7], [8.54, 6.48, 9.74], [0.24, 5.44, 10.43], [2.44, 8.3, 6.52], [5.97, 6.94, 0.8], [1.66, 10.58, 10.37], [4.93, 10.37, 0.33], [9.31, 5.1, 7.82], [5.94, 5.88, 9.18], [9.56, 3.01, 10.86], [7.13, 4.01, 0.12], [3.92, 3.01, 8.47], [0.81, 10.54, 5.93], [8.87, 7.96, 6.9], [5.47, 0.95, 9.29], [2.38, 8.69, 3.43], [0.16, 4.3, 2.32], [8.59, 7.1, 1.81], [1.16, 2.51, 0.35], [7.93, 10.77, 8.51], [5.63, 9.89, 7.38], [3.73, 3.15, 5.84], [3.08, 3.96, 3.22], [4.19, 3.74, 0.07], [6.38, 9.23, 3.24], [1.27, 5.89, 5.65], [1.1, 2.21, 5.3], [8.06, 3.4, 3.18], [2.36, 7.31, 0.99], [9.46, 1.53, 6.2], [8.24, 10.3, 5.35], [2.84, 5.7, 8.26], [0.29, 7.6, 8.73], [4.79, 6.31, 5.94], [7.51, 5.83, 4.54], [8.98, 9.56, 2.32], [6.17, 0.91, 2.93], [3.35, 10.9, 5.38], [2.46, 0.66, 8.0], [7.86, 3.03, 8.13], [2.62, 8.25, 9.59], [10.69, 0.65, 3.36], [3.15, 1.1, 1.8], [6.35, 2.05, 5.5]]}}, "density": {"method": "The volume that VASP's r²SCAN gave after the learned potential's quench.", "known_error": "Against 31 measured amorphous metals it was 3% high on average, and its root-mean-square error in a change was 9%.", "g_per_cm3": 7.41}}